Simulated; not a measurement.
{"formula": "CsSmSiS4", "space_group": "P2_12_12_1", "property": "lattice thermal conductivity", "of": {"temperature_K": 300}, "method": {"name": "the phonons' Boltzmann equation with three-phonon, four-phonon and isotope scattering, and wave-like tunnelling between branches, on forces from r²SCAN+rVV10", "program": "Our DFT code, phono3py 4.13 and FourPhonon 1.3, with our own scripts for the force constants", "known_error": "In our test of r²SCAN near 300 K on 44 crystals that are bonded in three dimensions, it lay typically 13% above single crystals' measured values and 50% above polycrystals', and one in ten was off by a factor of 2."}, "notes": ["The conductivity is a mean over directions, for the perfect lattice as it is at 0 K, whether or not that survives to this temperature.", "The force constants were fitted to the forces in 70 randomly displaced supercells, with Born charges found by perturbation theory in our DFT code with r²SCAN.", "The strongest bonds set the cubic forces' share, which says little of a loosely held atom.", "The carriers' medians are weighted by the heat that each mode carries, and that of the free path needn't be the product of the other two. These medians follow whichever modes still carry the heat, so more scattering can raise them.", "The carriers' speed along a direction is only its part that way, and the figures that name no direction are of the mean.", "Branches are counted from the lowest at each wavevector.", "The phonons' mesh has 189 wavevectors, and a listed mode's share of the heat is that of all its equivalent wavevectors together. The modes nearest Γ also stand for the longer waves that the mesh misses, so their shares, and those of the lowest frequencies, depend on the mesh.", "Tunnelling between branches is in the conductivity, and is left out of the shares of the heat and of the medians.", "The 4f levels of Sm, which scatter phonons and hold heat in a real crystal, are left out.", "An element's sites are numbered in the order in which the structure lists them.", "Wavevectors q are in the reciprocal axes of the conventional cell.", "Our tests of these vibrations against measurement had no crystal with a partly filled 4f shell in the core.", "The remaining notes are on the crystal's structure and ground state.", "Sm is calculated as trivalent, with its 4f electrons held in the core, so their moment and levels are left out. Its PAW file is pslibrary's, regenerated with an added f projector that was set by agreement with VASP.", "Sm's empty 4f level may really lie below the conduction band, and narrow the gap.", "The gap in r²SCAN+rVV10 is usually too narrow, unless a real 4f level lies inside it."], "structure": {"cell": {"a": 6.378, "b": 6.708, "c": 17.629}, "sites": [["Cs", "4a", -0.0032, 0.0098, 0.0325], ["Sm", "4a", 0.2069, 0.5164, 0.728], ["Si", "4a", 0.2109, 0.0182, 0.3353], ["S", "4a", 0.0517, 0.5147, 0.0933], ["S", "4a", 0.0698, 0.7489, 0.8564], ["S", "4a", 0.1061, 0.246, 0.8482], ["S", "4a", 0.1181, 0.0651, 0.221]], "relaxed_in": "r²SCAN+rVV10", "starting_structure": "a measured one from the Crystallography Open Database"}, "values": {"conductivity_W_per_m_K": 1.0, "conductivity_by_axis_W_per_m_K": {"a": 0.92, "b": 1.6, "c": 0.54}, "isotopically_pure_conductivity_W_per_m_K": 1.0, "conductivity_in_100_nm_grains_W_per_m_K": 0.82, "conductivity_by_axis_within_one_100_nm_grain_W_per_m_K": {"a": 0.76, "b": 1.3, "c": 0.42}, "frequency_below_which_heat_is_carried_in_100_nm_grains_cm-1": {"50%": 42, "90%": 155}, "percent_of_heat_by_the_lowest_three_branches_in_100_nm_grains": 30, "lattice_thermal_diffusivity_mm2_per_s": 0.74, "isochoric_heat_capacity_MJ_per_m3_K": 1.36, "heat_carriers": {"median_free_path_nm": 14, "median_speed_km_per_s": 1.7, "median_lifetime_ps": 9.2, "percent_of_heat_capacity_that_carries_half_the_heat": 1.2}, "heat_carriers_along_the_best_direction": {"median_speed_km_per_s": 1.3, "median_lifetime_ps": 8.6, "percent_of_heat_capacity_that_carries_half_the_heat": 0.96}, "heat_carriers_along_the_worst_direction": {"median_speed_km_per_s": 1.1, "median_lifetime_ps": 14, "percent_of_heat_capacity_that_carries_half_the_heat": 0.23}, "frequency_below_which_heat_is_carried_cm-1": {"50%": 35, "90%": 121}, "percent_of_heat_by_frequency_cm-1": {"0 to 25": 28, "25 to 50": 41, "50 to 75": 18, "75 to 100": 2, "100 to 125": 2, "125 to 150": 1, "150 to 175": 1, "175 to 200": 2, "200 to 225": 1, "over 225": 5}, "percent_of_heat_by_branch": {"1": 13, "2": 17, "3": 6, "4": 8, "5": 14, "6": 5, "7 to 84": 36}, "modes_that_carry_the_most_heat": [{"branch": 5, "at": "q = (0, 1/7, 1/3)", "equivalent_wavevectors": 4, "frequency_cm-1": 33, "speed_km_per_s": 3.0, "lifetime_ps": 21, "percent_of_heat": 3.9}, {"branch": 4, "at": "q = (0, 1/7, 0)", "equivalent_wavevectors": 2, "frequency_cm-1": 28, "speed_km_per_s": 3.5, "lifetime_ps": 22, "percent_of_heat": 3.6}, {"branch": 5, "at": "q = (1/9, 1/7, 1/3)", "equivalent_wavevectors": 8, "frequency_cm-1": 36, "speed_km_per_s": 2.5, "lifetime_ps": 13, "percent_of_heat": 2.9}, {"branch": 1, "at": "q = (0, 1/7, 0)", "equivalent_wavevectors": 2, "frequency_cm-1": 13, "speed_km_per_s": 2.0, "lifetime_ps": 44, "percent_of_heat": 2.3}, {"branch": 2, "at": "q = (0, 1/7, 1/3)", "equivalent_wavevectors": 4, "frequency_cm-1": 22, "speed_km_per_s": 2.1, "lifetime_ps": 23, "percent_of_heat": 2.1}, {"branch": 2, "at": "q = (1/9, 1/7, 1/3)", "equivalent_wavevectors": 8, "frequency_cm-1": 23, "speed_km_per_s": 2.0, "lifetime_ps": 14, "percent_of_heat": 2.0}, {"branch": 2, "at": "q = (0, 0, 1/3)", "equivalent_wavevectors": 2, "frequency_cm-1": 11, "speed_km_per_s": 1.7, "lifetime_ps": 60, "percent_of_heat": 2.0}, {"branch": 2, "at": "q = (1/9, 0, 0)", "equivalent_wavevectors": 2, "frequency_cm-1": 12, "speed_km_per_s": 2.0, "lifetime_ps": 50, "percent_of_heat": 1.9}], "heat_capacity_weighted_anharmonic_linewidth_percent_of_frequency": 2.0, "cubic_forces_at_classical_thermal_displacements_percent_of_harmonic": 17, "four_phonon_percent_of_heat_carrying_phonons_scattering": 9, "tunnelling_percent_of_conductivity": 10}, "ground_state": {"method": "r²SCAN+rVV10", "program": "our DFT code", "energy_above_hull_meV_per_atom": 0, "magnetic_order_without_4f_moments": "none"}, "notes_on_the_results": {"notes": ["The conductivity would be 10% higher without four-phonon scattering, and 2% lower in the relaxation-time approximation.", "Our own correction for the longest sound waves, which phono3py's mesh samples poorly, gives 13% of the conductivity.", "The grains' walls are taken to scatter every phonon. The conductivity in grains includes 0.10 W/(m K) of tunnelling, which was calculated again with the walls' scattering added to the modes' widths. The values by axis within one grain include tunnelling.", "Tunnelling isn't calculated again for the mean values without four-phonon scattering and with one isotope of each element, but is held at 0.10 W/(m K).", "By the fitted force constants, the lowest optical mode at Γ is 21 cm⁻¹, moving the atoms mostly along a, with 51% of its kinetic energy on Sm and 40% on S (10% on S4 and 10% on S1); and the lowest mode of the waves that double the cell, at q = (0, 0, 1/2), is 13 cm⁻¹, moving the atoms mostly along a, with 37% of its kinetic energy on Sm, 31% on S and 25% on Cs. Under 40 cm⁻¹ the fit can be off by tens of cm⁻¹, and can hide a weak instability. A mode can be low because its atoms are heavy, so these shares needn't show which atom is held most loosely.", "A separate calculation of its harmonic spectrum, by frozen waves, found no imaginary mode at its own wavevectors."]}, "run_times": {"this_property": ["Drawing of randomly displaced supercells: 3 s on 4 vCPUs (AMD EPYC).", "Our DFT code, r²SCAN+rVV10 single point, 74 runs: from 13 s (84 atoms, 3 k-points) to 80 s (140 atoms, 8 k-points) on 16 vCPUs (AMD EPYC), summing to 35 min.", "Our DFT code, r²SCAN DFPT permittivity and Born charges with their ground state (28 atoms, 12 k-points, 72-point k-mesh for the field's response in a reduced basis): 62 s on one H100 GPU.", "phono3py and FourPhonon, phonon Boltzmann transport with three-phonon scattering and randomly sampled four-phonon processes, after a fit of force constants to given forces (28 atoms, 189 three-phonon q-points): 8.4 min on 16 vCPUs (AMD EPYC).", "Together these used 12 vCPU-hours and 62 s of an H100."]}}